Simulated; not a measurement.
{"material": "amorphous Hf₀.₅Sc₀.₅O₁.₅N₀.₁₇ on monolayer MoTe₂", "family": "amorphous insulators on monolayer channels", "design": {"channel": "MoTe2", "host": "Hf", "guest": "Sc", "share": 0.5, "nitrogen": 0.1}, "what": "one periodic stack of amorphous Hf₀.₅Sc₀.₅O₁.₅N₀.₁₇ and monolayer MoTe₂, with two interfaces", "formula": "Hf27Mo12Sc27H8N9O85Te24", "method": "A stack is periodic, with one perfect trigonal prismatic sheet of 12 formula units between the two faces of a film of the insulator. The film was melted and quenched alone by the learned potential PET-MAD, with every mass set to 25 u, and four hydrogens on each face, which extra anions balance (two H₂O in an oxide). Restraints kept it within 21 Å, the anions apart, and each hydrogen on an anion near its face. That potential, with D3's dispersion, laid the sheet on the film and set the stack's height. Then r²SCAN+rVV10 relaxed its atoms for up to about eight steps at Γ, and r²SCAN at one other k-point lined up the sheet and the film's middle by the potentials at their atoms. The insulator's edges are medians over 6 cells of the glass alone, which PET-MAD quenched and r²SCAN relaxed. They are from PBE0 with 1/ε∞ of exact exchange, in one snapshot of PET-MAD's zero-point and 300 K vibrations. The sheet is cut from the 2H crystal, as r²SCAN+rVV10 relaxes that. Its edges are the free sheet's in HSE06, each moved as spin–orbit coupling moves r²SCAN's. The code is our DFT code, but for the crystal, the spin–orbit shifts and the glass's ε∞, which are VASP's.", "check_against_measurements": {"summary": "This method failed its check, against 20 barriers for holes by photoemission on MoS₂ and WS₂ of one or more layers. A change of insulator was 1.31 eV off (root mean square), where 0.5 was allowed and predicting no change gives 1.28. The values were 1.0 eV off, and the worst, one each of TiO₂ and ZnO, 2.5 eV. Three changes of channel on silica were 0.95 eV off, against 0.57. Six conduction edges by internal photoemission were from 0.4 eV too low to 1.4 eV too high. These figures are from before hydrogen was tethered to the anions in the melt. The channel's gap, which the barrier for electrons subtracts, is unchecked, as are the density, the permittivity and the bonds.", "properties": {}}, "caveats": ["The barriers rest on the dipoles of the film's faces, which the potential and the assumed amount of hydrogen set, and the standard errors leave that out. The potential feels no long-range field, and nothing keeps a film unpolarised. So a stack's barriers are for the film's middle, between faces whose own can differ by 2 eV. An insulator that is grown on a sheet may meet it quite differently, and its screening of the sheet's gap isn't included.", "A stack has a gap if r²SCAN gives it over 0.3 eV at its one k-point. The others are averaged in, and the mean is unsound if they are the majority.", "By our own rule, a cell is partly crystallised if its cations' strongest Bragg peak is over half a perfect crystal's. Glassy ones have 0.15 to 0.4 of it, and some lie between.", "The hybrid's gaps of these glasses can miss those of real films by about 2 eV either way. Silica's is 9.9 eV against a measured 8.9 (Afanas'ev and Stesmans, 2000).", "The quick quench leaves defects in some films, such as molecules of water, or silicon with under four anions."], "this_stack": {"electron_barrier_ev": 1.52, "hole_barrier_ev": 2.164, "r2scan_gap_at_one_k_point_ev": 1.526}, "mean_of_all_stacks": {"electron_barrier_ev": 1.89, "hole_barrier_ev": 1.794, "percent_with_a_gap": 100.0}, "partly_crystallised": false, "strongest_bragg_peak_of_the_cations": 0.197, "closest_pair_across_without_hydrogen": {"atoms": "Te–O", "angstrom": 3.09}, "hydrogens_on_no_anion": 0, "oxygens_with_two_or_more_hydrogens": 0, "quench_ps": 14.1, "structure_from_learned_potential": {"lattice_angstrom": [[12.271, 0.0, 0.0], [-6.135, 10.627, 0.0], [0.0, 0.0, 25.731]], "sites_fractional": [["Mo", 0.174, 0.6717, 0.0698], ["Te", 0.8411, 0.3381, 0.9995], ["Te", 0.8399, 0.3391, 0.1391], ["Mo", 0.3406, 0.0058, 0.0698], ["Te", 0.0078, 0.6719, 0.9996], ["Te", 0.0064, 0.6723, 0.1388], ["Mo", 0.1722, 0.1706, 0.0699], ["Te", 0.8405, 0.839, 0.9989], ["Te", 0.84, 0.8388, 0.1382], ["Mo", 0.3415, 0.5066, 0.0707], ["Te", 0.0079, 0.1725, 0.9993], ["Te", 0.006, 0.1711, 0.1394], ["Mo", 0.5077, 0.839, 0.0694], ["Te", 0.1746, 0.5049, 0.0004], ["Te", 0.1734, 0.5052, 0.1401], ["Mo", 0.5069, 0.3361, 0.0695], ["Te", 0.1741, 0.0061, 0.9993], ["Te", 0.173, 0.0044, 0.1395], ["Mo", 0.6736, 0.6723, 0.0683], ["Te", 0.3414, 0.3395, 0.0022], ["Te", 0.3403, 0.3364, 0.1393], ["Mo", 0.8407, 0.0059, 0.0689], ["Te", 0.5059, 0.6714, 0.9994], ["Te", 0.5098, 0.6738, 0.1394], ["Mo", 0.6733, 0.1722, 0.0694], ["Te", 0.3401, 0.8382, 0.0], ["Te", 0.341, 0.8389, 0.1394], ["Mo", 0.8405, 0.5052, 0.0689], ["Te", 0.5065, 0.1708, 0.9994], ["Te", 0.5072, 0.1718, 0.1401], ["Mo", 0.007, 0.8392, 0.069], ["Te", 0.6728, 0.5037, 0.9992], ["Te", 0.6716, 0.5038, 0.137], ["Mo", 0.0074, 0.3384, 0.0698], ["Te", 0.6735, 0.0054, 0.9994], ["Te", 0.6742, 0.006, 0.139], ["O", 0.3746, 0.8754, 0.5352], ["O", 0.8007, 0.4381, 0.5413], ["Hf", 0.1901, 0.2713, 0.8218], ["O", 0.1464, 0.9965, 0.6857], ["O", 0.1122, 0.163, 0.7565], ["Sc", 0.7784, 0.8957, 0.6457], ["Sc", 0.2624, 0.5628, 0.664], ["Sc", 0.2842, 0.9377, 0.6712], ["Sc", 0.9274, 0.4854, 0.4808], ["O", 0.4046, 0.9374, 0.731], ["O", 0.4265, 0.6634, 0.5203], ["O", 0.2852, 0.0866, 0.5069], ["Hf", 0.5451, 0.0433, 0.7787], ["O", 0.2008, 0.4124, 0.5262], ["O", 0.7232, 0.3982, 0.3586], ["O", 0.9358, 0.6922, 0.5965], ["O", 0.8011, 0.3415, 0.6561], ["Hf", 0.8199, 0.0955, 0.7308], ["O", 0.3679, 0.6507, 0.7262], ["O", 0.7785, 0.2986, 0.455], ["O", 0.1149, 0.173, 0.5363], ["O", 0.5702, 0.3289, 0.4523], ["O", 0.9273, 0.3657, 0.3525], ["O", 0.9521, 0.2805, 0.7218], ["Hf", 0.6284, 0.7095, 0.3714], ["O", 0.5647, 0.5088, 0.3466], ["Hf", 0.8285, 0.5015, 0.6137], ["Sc", 0.9767, 0.8262, 0.6659], ["O", 0.343, 0.8111, 0.6411], ["O", 0.2586, 0.1802, 0.6101], ["Sc", 0.6434, 0.1672, 0.6563], ["Hf", 0.0144, 0.6333, 0.7314], ["O", 0.6026, 0.6089, 0.4414], ["O", 0.0479, 0.4233, 0.4597], ["O", 0.7761, 0.7935, 0.7934], ["Hf", 0.0577, 0.3336, 0.3873], ["O", 0.4986, 0.2501, 0.5617], ["O", 0.9259, 0.2608, 0.5754], ["O", 0.3508, 0.962, 0.4287], ["Sc", 0.9534, 0.9604, 0.7807], ["O", 0.0539, 0.2094, 0.4409], ["Hf", 0.7444, 0.6504, 0.7457], ["Hf", 0.3988, 0.0519, 0.5602], ["Sc", 0.1892, 0.8191, 0.4676], ["O", 0.2827, 0.2082, 0.4227], ["Hf", 0.1279, 0.1034, 0.4644], ["O", 0.8493, 0.1361, 0.3783], ["O", 0.7957, 0.8589, 0.4821], ["Hf", 0.2473, 0.3359, 0.5825], ["O", 0.7003, 0.1806, 0.7418], ["O", 0.4268, 0.4292, 0.6075], ["Hf", 0.9737, 0.339, 0.6438], ["O", 0.2328, 0.2717, 0.8963], ["N", 0.7557, 0.7317, 0.675], ["Hf", 0.1195, 0.011, 0.5709], ["Hf", 0.9451, 0.0489, 0.3465], ["O", 0.222, 0.4436, 0.7938], ["O", 0.6056, 0.9008, 0.6266], ["Hf", 0.8611, 0.7801, 0.5458], ["N", 0.1593, 0.3489, 0.6468], ["Sc", 0.7602, 0.3794, 0.7367], ["Hf", 0.5892, 0.6029, 0.6332], ["Sc", 0.7514, 0.9915, 0.4388], ["O", 0.1121, 0.5408, 0.7105], ["O", 0.0994, 0.6579, 0.5162], ["O", 0.5797, 0.8181, 0.4302], ["Sc", 0.4666, 0.0136, 0.3556], ["N", 0.6753, 0.7148, 0.5696], ["O", 0.9338, 0.4836, 0.7801], ["O", 0.4115, 0.1432, 0.3651], ["O", 0.3801, 0.365, 0.803], ["Sc", 0.7029, 0.5134, 0.4172], ["O", 0.1922, 0.9813, 0.3058], ["O", 0.5216, 0.6945, 0.8188], ["Hf", 0.2968, 0.67, 0.3717], ["Hf", 0.4729, 0.9017, 0.4645], ["Hf", 0.7492, 0.239, 0.3799], ["Hf", 0.4148, 0.1603, 0.4446], ["O", 0.0463, 0.0052, 0.3959], ["O", 0.843, 0.0329, 0.8028], ["N", 0.6311, 0.9346, 0.7413], ["O", 0.3656, 0.2983, 0.3122], ["O", 0.797, 0.1143, 0.6514], ["Hf", 0.6055, 0.726, 0.4958], ["O", 0.9006, 0.9914, 0.7067], ["Hf", 0.1415, 0.7126, 0.5948], ["O", 0.1009, 0.22, 0.3391], ["O", 0.6004, 0.393, 0.2546], ["Sc", 0.9287, 0.5365, 0.3473], ["N", 0.4091, 0.5164, 0.258], ["Sc", 0.6525, 0.2748, 0.5134], ["O", 0.5006, 0.1855, 0.7988], ["O", 0.6442, 0.151, 0.5781], ["Hf", 0.916, 0.8175, 0.4312], ["Hf", 0.6547, 0.8687, 0.8099], ["Sc", 0.5018, 0.352, 0.7571], ["O", 0.4398, 0.0939, 0.639], ["O", 0.8344, 0.1061, 0.4986], ["O", 0.5109, 0.0953, 0.4934], ["O", 0.4535, 0.6582, 0.6364], ["N", 0.211, 0.9131, 0.5897], ["O", 0.9825, 0.7023, 0.3053], ["O", 0.6004, 0.9061, 0.5227], ["O", 0.6132, 0.1661, 0.3238], ["O", 0.8023, 0.688, 0.3751], ["Sc", 0.3761, 0.4572, 0.3371], ["O", 0.2301, 0.4713, 0.3741], ["O", 0.6038, 0.0379, 0.4103], ["N", 0.0354, 0.9197, 0.5009], ["O", 0.8399, 0.6708, 0.4827], ["O", 0.4496, 0.6536, 0.3512], ["O", 0.3393, 0.8361, 0.3339], ["Sc", 0.0514, 0.411, 0.7746], ["Sc", 0.7476, 0.0743, 0.5675], ["O", 0.7912, 0.6494, 0.2363], ["O", 0.0083, 0.5175, 0.6164], ["O", 0.548, 0.5409, 0.7249], ["O", 0.6801, 0.7305, 0.2963], ["O", 0.852, 0.5572, 0.6961], ["Sc", 0.4113, 0.5511, 0.7768], ["Sc", 0.231, 0.5821, 0.5049], ["Sc", 0.4746, 0.821, 0.6962], ["O", 0.1216, 0.6233, 0.3511], ["N", 0.9443, 0.926, 0.6047], ["O", 0.6887, 0.4701, 0.7754], ["Hf", 0.1808, 0.1755, 0.6874], ["O", 0.0189, 0.2755, 0.8324], ["O", 0.3599, 0.2679, 0.7007], ["O", 0.5855, 0.2912, 0.6952], ["O", 0.2481, 0.6274, 0.5845], ["O", 0.8925, 0.5473, 0.4195], ["O", 0.8018, 0.8932, 0.3842], ["O", 0.9577, 0.7676, 0.7482], ["O", 0.9497, 0.9557, 0.2869], ["Hf", 0.4526, 0.7844, 0.5809], ["O", 0.5768, 0.9694, 0.8395], ["Sc", 0.1491, 0.804, 0.3383], ["O", 0.1111, 0.758, 0.6731], ["O", 0.0828, 0.0583, 0.8395], ["O", 0.6482, 0.4699, 0.6246], ["Sc", 0.01, 0.2658, 0.508], ["Sc", 0.5526, 0.3087, 0.319], ["Sc", 0.2444, 0.1498, 0.3456], ["O", 0.0789, 0.8063, 0.4099], ["Sc", 0.6035, 0.5505, 0.2638], ["Hf", 0.4755, 0.2968, 0.6334], ["N", 0.3019, 0.7287, 0.4448], ["Sc", 0.861, 0.77, 0.2974], ["H", 0.1215, 0.9681, 0.2841], ["H", 0.4039, 0.5949, 0.2504], ["H", 0.8329, 0.6026, 0.2288], ["H", 0.3504, 0.4468, 0.2333], ["H", 0.4776, 0.1885, 0.8343], ["H", 0.9463, 0.1913, 0.8347], ["H", 0.0827, 0.0396, 0.8759], ["H", 0.3215, 0.3234, 0.9027]]}, "structure_after_r2scan": {"lattice_angstrom": [[12.271, 0.0, 0.0], [-6.135, 10.627, 0.0], [0.0, 0.0, 25.731]], "sites_fractional": [["Mo", 0.2458, 0.6355, 0.0619], ["Te", 0.9114, 0.2991, 0.991], ["Te", 0.9127, 0.2999, 0.1309], ["Mo", 0.4137, 0.9681, 0.0619], ["Te", 0.08, 0.6341, 0.9911], ["Te", 0.0788, 0.6341, 0.1317], ["Mo", 0.2444, 0.1331, 0.0613], ["Te", 0.9122, 0.8004, 0.9919], ["Te", 0.9146, 0.8017, 0.1312], ["Mo", 0.4123, 0.4669, 0.0616], ["Te", 0.0773, 0.1313, 0.9913], ["Te", 0.0787, 0.1338, 0.1316], ["Mo", 0.5787, 0.7992, 0.0623], ["Te", 0.2457, 0.4691, 0.992], ["Te", 0.2434, 0.466, 0.1303], ["Mo", 0.5801, 0.2993, 0.0625], ["Te", 0.2467, 0.9674, 0.9915], ["Te", 0.2456, 0.9672, 0.1314], ["Mo", 0.7463, 0.6335, 0.0621], ["Te", 0.4145, 0.2999, 0.9929], ["Te", 0.4114, 0.2994, 0.1317], ["Mo", 0.912, 0.967, 0.0619], ["Te", 0.5795, 0.6335, 0.992], ["Te", 0.5788, 0.6317, 0.1319], ["Mo", 0.7445, 0.1331, 0.0616], ["Te", 0.4134, 0.801, 0.9919], ["Te", 0.4124, 0.8008, 0.1321], ["Mo", 0.9141, 0.4672, 0.0611], ["Te", 0.5791, 0.134, 0.9915], ["Te", 0.5795, 0.1333, 0.1326], ["Mo", 0.0799, 0.8003, 0.0612], ["Te", 0.7457, 0.4666, 0.9921], ["Te", 0.748, 0.4662, 0.1313], ["Mo", 0.0781, 0.2986, 0.0606], ["Te", 0.7447, 0.9657, 0.9919], ["Te", 0.7455, 0.967, 0.1319], ["O", 0.3624, 0.8841, 0.5353], ["O", 0.782, 0.4455, 0.5421], ["Hf", 0.1804, 0.2867, 0.8265], ["O", 0.1333, 0.0043, 0.6894], ["O", 0.1046, 0.1779, 0.7608], ["Sc", 0.781, 0.9148, 0.6478], ["Sc", 0.2425, 0.5641, 0.6658], ["Sc", 0.2735, 0.9476, 0.6748], ["Sc", 0.9095, 0.4932, 0.4813], ["O", 0.3815, 0.9407, 0.7383], ["O", 0.411, 0.6756, 0.5252], ["O", 0.2728, 0.0945, 0.5113], ["Hf", 0.5254, 0.0526, 0.7827], ["O", 0.1781, 0.4275, 0.5322], ["O", 0.7032, 0.4039, 0.3601], ["O", 0.9207, 0.6983, 0.5981], ["O", 0.7754, 0.3461, 0.6557], ["Hf", 0.8005, 0.1088, 0.7325], ["O", 0.3449, 0.6537, 0.7284], ["O", 0.7572, 0.3046, 0.4556], ["O", 0.1002, 0.1834, 0.5373], ["O", 0.55, 0.337, 0.4544], ["O", 0.905, 0.3668, 0.3519], ["O", 0.9292, 0.2939, 0.7254], ["Hf", 0.6082, 0.714, 0.3725], ["O", 0.5435, 0.5128, 0.3476], ["Hf", 0.8071, 0.5072, 0.615], ["Sc", 0.9688, 0.8343, 0.6683], ["O", 0.3816, 0.8717, 0.6419], ["O", 0.2412, 0.19, 0.6126], ["Sc", 0.6158, 0.1763, 0.6602], ["Hf", 0.0008, 0.6407, 0.7336], ["O", 0.5866, 0.6157, 0.4429], ["O", 0.0238, 0.4248, 0.4596], ["O", 0.7681, 0.8141, 0.7949], ["Hf", 0.0354, 0.3371, 0.3888], ["O", 0.4857, 0.2615, 0.5649], ["O", 0.8987, 0.271, 0.5747], ["O", 0.3316, 0.9688, 0.4301], ["Sc", 0.9427, 0.9842, 0.7847], ["O", 0.0356, 0.2168, 0.4428], ["Hf", 0.7333, 0.6673, 0.7487], ["Hf", 0.3938, 0.0601, 0.5646], ["Sc", 0.1707, 0.8306, 0.4683], ["O", 0.2617, 0.2107, 0.4246], ["Hf", 0.1077, 0.1102, 0.466], ["O", 0.8295, 0.1412, 0.3812], ["O", 0.7794, 0.863, 0.4837], ["Hf", 0.2271, 0.3432, 0.5847], ["O", 0.6769, 0.1885, 0.7424], ["O", 0.4054, 0.4438, 0.6111], ["Hf", 0.9472, 0.3413, 0.6448], ["O", 0.2378, 0.2987, 0.9003], ["N", 0.7465, 0.7446, 0.6772], ["Hf", 0.1135, 0.0198, 0.5717], ["Hf", 0.9215, 0.0515, 0.3478], ["O", 0.2095, 0.456, 0.7974], ["O", 0.6253, 0.9161, 0.6189], ["Hf", 0.8475, 0.7891, 0.5462], ["N", 0.1351, 0.3512, 0.6487], ["Sc", 0.7463, 0.3907, 0.7386], ["Hf", 0.577, 0.6179, 0.6354], ["Sc", 0.7325, 0.9955, 0.4426], ["O", 0.0965, 0.5463, 0.7116], ["O", 0.0828, 0.6654, 0.517], ["O", 0.5596, 0.8212, 0.431], ["Sc", 0.4462, 0.0205, 0.3559], ["N", 0.6608, 0.7146, 0.569], ["O", 0.9201, 0.4938, 0.7826], ["O", 0.3941, 0.1516, 0.3674], ["O", 0.3688, 0.3799, 0.8056], ["Sc", 0.6852, 0.5193, 0.4174], ["O", 0.1721, 0.9845, 0.3081], ["O", 0.5107, 0.7097, 0.82], ["Hf", 0.2759, 0.6733, 0.3732], ["Hf", 0.4541, 0.9079, 0.4649], ["Hf", 0.7276, 0.2419, 0.3808], ["Hf", 0.3955, 0.1658, 0.4471], ["O", 0.0235, 0.011, 0.3982], ["O", 0.8292, 0.052, 0.8047], ["N", 0.6153, 0.9459, 0.7442], ["O", 0.3433, 0.3023, 0.3142], ["O", 0.7859, 0.1327, 0.6534], ["Hf", 0.5873, 0.7307, 0.4976], ["O", 0.8959, 0.0162, 0.7094], ["Hf", 0.1097, 0.7158, 0.595], ["O", 0.0793, 0.2213, 0.3412], ["O", 0.5767, 0.4006, 0.2555], ["Sc", 0.9072, 0.5367, 0.3468], ["N", 0.3827, 0.5173, 0.2581], ["Sc", 0.6329, 0.2856, 0.5137], ["O", 0.4862, 0.1994, 0.801], ["O", 0.6029, 0.1356, 0.5823], ["Hf", 0.8988, 0.8225, 0.4312], ["Hf", 0.6424, 0.8846, 0.8136], ["Sc", 0.4886, 0.3669, 0.7585], ["O", 0.4185, 0.1129, 0.644], ["O", 0.8209, 0.11, 0.5012], ["O", 0.4961, 0.1056, 0.494], ["O", 0.447, 0.6826, 0.6409], ["N", 0.198, 0.9185, 0.5932], ["O", 0.9603, 0.7025, 0.3056], ["O", 0.5886, 0.9176, 0.52], ["O", 0.593, 0.1726, 0.3245], ["O", 0.7835, 0.6935, 0.3754], ["Sc", 0.3543, 0.4622, 0.3381], ["O", 0.2084, 0.4743, 0.375], ["O", 0.5832, 0.0439, 0.4103], ["N", 0.0247, 0.9258, 0.5009], ["O", 0.8298, 0.6789, 0.4837], ["O", 0.4289, 0.6575, 0.3521], ["O", 0.3191, 0.8402, 0.3365], ["Sc", 0.038, 0.4217, 0.7772], ["Sc", 0.7286, 0.0812, 0.5699], ["O", 0.7639, 0.6512, 0.2341], ["O", 0.9861, 0.52, 0.6168], ["O", 0.5347, 0.5559, 0.7279], ["O", 0.6594, 0.7343, 0.2974], ["O", 0.8422, 0.5635, 0.6962], ["Sc", 0.3981, 0.563, 0.7796], ["Sc", 0.2205, 0.6012, 0.511], ["Sc", 0.4573, 0.8253, 0.7018], ["O", 0.1007, 0.6252, 0.3518], ["N", 0.9376, 0.9333, 0.606], ["O", 0.6778, 0.4852, 0.7763], ["Hf", 0.1616, 0.1818, 0.6901], ["O", 0.0082, 0.2894, 0.8362], ["O", 0.3415, 0.282, 0.7033], ["O", 0.5691, 0.3065, 0.6976], ["O", 0.2359, 0.6534, 0.5944], ["O", 0.8744, 0.5532, 0.4194], ["O", 0.78, 0.8974, 0.386], ["O", 0.9419, 0.7718, 0.7489], ["O", 0.9295, 0.9562, 0.2897], ["Hf", 0.4527, 0.8085, 0.5841], ["O", 0.563, 0.983, 0.8428], ["Sc", 0.128, 0.8048, 0.3379], ["O", 0.1041, 0.7653, 0.6752], ["O", 0.0696, 0.0767, 0.8454], ["O", 0.6297, 0.4813, 0.6274], ["Sc", 0.9922, 0.2744, 0.51], ["Sc", 0.5315, 0.3182, 0.3204], ["Sc", 0.2223, 0.1535, 0.3475], ["O", 0.0612, 0.8123, 0.4094], ["Sc", 0.5787, 0.5571, 0.2614], ["Hf", 0.4551, 0.3091, 0.6356], ["N", 0.2824, 0.7344, 0.4463], ["Sc", 0.8393, 0.7696, 0.2961], ["H", 0.101, 0.9722, 0.2868], ["H", 0.373, 0.5921, 0.2481], ["H", 0.7967, 0.5979, 0.2236], ["H", 0.3257, 0.4446, 0.2343], ["H", 0.4592, 0.2019, 0.836], ["H", 0.9339, 0.2061, 0.8382], ["H", 0.0673, 0.0556, 0.8817], ["H", 0.3273, 0.3532, 0.9028]]}, "definitions": "The barrier for holes is the channel's valence edge less the insulator's, and that for electrons is the insulator's conduction edge less the channel's. By our own rule, the glass's valence edge passes over one filled level for every 20 anions, which in oxides usually puts it 0.2 to 0.7 eV under the highest, and with nitrogen can put it further. Its conduction edge passes over up to as many empty levels that are spread over fewer than ten atoms.", "run_times": ["r²SCAN and HSE06 on the channel in our DFT code, 2 runs (3 to 12 atoms): 17 to 235 s each on 16 vCPUs (AMD EPYC, Intel Xeon).", "melt, quench and vibrations of the glass with PET-MAD, 6 runs (101 atoms): 1,598 to 2,360 s each on 4 vCPUs (AMD EPYC).", "r²SCAN relaxation of the glass in our DFT code, 6 runs (101 atoms): 128 to 354 s each on 16 vCPUs (AMD EPYC, Intel Xeon).", "levels of the glass in our DFT code, once with HSE06 and twice with dielectric-dependent PBE0, 6 runs (101 atoms): 364 to 923 s each on 16 vCPUs (AMD EPYC, Intel Xeon).", "melt and quench of the film with PET-MAD, 16 runs (156 atoms): 2,751 to 3,419 s each on 4 vCPUs (AMD EPYC).", "relaxation of the sheet on the film with PET-MAD and D3, 16 runs (192 atoms): 539 to 906 s each on 4 vCPUs (AMD EPYC).", "r²SCAN+rVV10 relaxation of the stack in our DFT code, 16 runs (192 atoms): 168 to 335 s each on 16 vCPUs (AMD EPYC, Intel Xeon)."]}